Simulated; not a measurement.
{"formula": "CeYC2Cl2", "space_group": "Cm", "property": "one free layer's structure and bands, and the energy to peel it off the crystal", "method": {"name": "r²SCAN+rVV10", "program": "dft", "known_error": "Layers with moments or a Hubbard U are all but untested against measurement, and in our tests of r²SCAN+rVV10 on others its exfoliation energies lay within the wide scatter of measurements for three crystals and 35% under the one measurement for a fourth, and of gapless layers only graphene has been compared, whose work function it put 0.3 eV too low."}, "notes": ["The layer is polar, so its work functions are for its lower face and then its upper one, by the heights in its structure.", "The layer's values leave out spin–orbit coupling.", "The free layer keeps the order of spins that it has within the crystal, and no other was tried.", "Without a Hubbard U, r²SCAN can turn an insulating oxide or halide with moments into a metal, so the real layer may have a gap.", "With f moments and little or no gap, the free layer can settle with other f orbitals filled than the crystal has, which isn't checked directly, and which probably made an exfoliation energy about 75% too large in one test.", "The shortest contact between the crystal's layers is Cl–Cl.", "The layer was relaxed with about 14 Å of vacuum between its images, keeping its symmetry, and wasn't tested for distortions or unstable vibrations. Its cell is converged to about 0.3% by its stress, with any steps made between relaxations in fixed cells.", "The space group and the ground state are the bulk crystal's, as are the sizes of the errors in the later notes, though their warnings about the method hold for the layer too.", "The remaining notes are on the crystal's structure and ground state.", "r²SCAN leaves the 4f electron of trivalent Ce at the Fermi level, which can make an insulator a metal. A partly filled 4f shell has several states in r²SCAN, and a calculation can end in one that is up to 0.1 eV per atom above the lowest.", "Without a U, r²SCAN+rVV10 can turn an insulating oxide or halide with moments into a metal.", "r²SCAN+rVV10 can give a metal moments that are too large, or that the real one lacks, and can choose the wrong order."], "caution": "The crystal's structure or ground state is in some doubt; see the notes after the results.", "values": {"exfoliation_energy_meV_per_Å2": 13.8, "exfoliation_energy_meV_per_atom": 30, "layer_band_gap_eV": 0.0, "layer_states_at_fermi_level_per_eV_per_atom": 0.36, "layer_work_function_eV": [4.72, 4.69], "layer_step_in_vacuum_level_eV": 0.03, "layer_magnetic_order": "ferromagnetic", "layer_net_moment_μB_per_formula_unit": 0.93, "layer_thickness_between_outermost_nuclei_Å": 6.49, "layer_strain_when_freed_percent": {"least": -0.2, "greatest": -0.1}, "layer_spacing_in_the_crystal_Å": 9.36, "shortest_contact_between_layers_Å": 3.64}, "structure": {"free_layer": {"layer_group_in_its_standard_setting": "cm11", "cell": {"a": 3.789, "b": 3.976, "gamma": 118.45}, "columns": ["element", "x", "y", "height_Å", "moment_within_its_sphere_μB"], "atoms": [["Ce", 0.0036, 0.0073, -1.455, 0.78], ["Y", 0.2554, 0.5109, 1.574, 0.0], ["C", 0.7082, 0.4164, -0.251, 0.0], ["C", 0.553, 0.1059, 0.52, 0.01], ["Cl", 0.3388, 0.6777, -3.245, -0.01], ["Cl", 0.9094, 0.8187, 3.245, 0.0]], "relaxed_in": "r²SCAN+rVV10"}, "bulk_crystal": {"cell": {"a": 7.007, "b": 3.792, "c": 9.396, "beta": 94.91}, "sites": [["Ce", "2a", 0, 0, 0], ["Y", "2a", 0.2896, 0, 0.3225], ["C", "2a", 0.5736, 0, 0.21], ["C", "2a", 0.7197, 0, 0.1283], ["Cl", "2a", 0.3134, 0, 0.8097], ["Cl", "2a", 0.964, 0, 0.5001]], "relaxed_in": "r²SCAN+rVV10", "starting_structure": "a calculated one from the Open Quantum Materials Database"}}, "ground_state": {"method": "r²SCAN+rVV10", "program": "dft", "energy_above_hull_meV_per_atom": 26, "magnetic_order": "ferromagnetic", "kind_of_order_is_decided_in_this_method": false}, "notes_on_the_results": {"notes": ["The remaining notes are on the crystal's structure and ground state.", "The crystal's relaxation moved far from the starting structure.", "The magnetic order is undecided, since the lowest states are too close to rank with confidence."]}, "run_times": {"this_property": ["r²SCAN+rVV10 single point, 7 runs (6 atoms, spin-polarised): from 20 s (225 k-points, cell with vacuum) to 1.9 min (1,575 k-points) on 16 vCPUs, summing to 6.2 min.", "r²SCAN+rVV10 relaxation in a fixed cell, 4 runs (6 atoms, 225 k-points, spin-polarised, cell with vacuum): from 31 s to 40 s (both of those: 5 steps) on 16 vCPUs (Intel Xeon), summing to 2.3 min.", "r²SCAN+rVV10 single point with band energies (6 atoms, 225 k-points, bands at 268 k-points, spin-polarised, cell with vacuum): 30 s on 16 vCPUs (Intel Xeon).", "Together these used 2.4 vCPU-hours."]}}